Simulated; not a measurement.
{"formula": "SrS3", "space_group": "P-42_1m", "property": "phonon spectrum", "method": {"name": "harmonic phonons by finite displacements in r²SCAN", "program": "The DFT code for the forces and phonopy 4.13 for the interpolation, with our own scripts for the force constants and sums", "known_error": "In our tests of r²SCAN on insulators without moments, the highest optical frequency at Γ, without any longitudinal shift, was typically 1.3% from the measured one (91 crystals) and the entropy at 298 K 1.2% (62), with nine in ten within about 6 and 4%, but one soft polar mode was 30% too low."}, "notes": ["The force constants are from frozen waves at 7 distinct wavevectors, on a superlattice that is at least 15 Å across.", "The LO–TO splitting is from Born charges and ε∞ found by perturbation theory with r²SCAN.", "The optical frequencies at Γ are without the shift of the longitudinal modes.", "The sums over the modes are given whether or not the crystal survives to each temperature, and leave out anharmonicity and thermal expansion.", "An instability between the calculated wavevectors could be missed, as could a weak one to a uniform strain.", "The Debye temperature is that of a Debye spectrum with the same mean frequency, and can lie far from the usual one, which rests on the sound waves.", "The dispersion's lines are in the reciprocal axes of the conventional cell, and run from Γ up to the wave that doubles the primitive cell. A point with * is interpolated, which is least sure for the lowest branches, and can make a real mode imaginary. At ζ = 0 the longitudinal modes have their shift for that direction.", "The remaining notes are on the crystal's structure and ground state.", "The gap in r²SCAN is typically 20 to 30% too narrow, by our tests."], "caution": "The crystal's structure or ground state is in some doubt; see the notes after the results.", "structure": {"cell": {"a": 6.752, "c": 3.961}, "sites": [["Sr", "2a", 0, 0, 0], ["S", "2c", 0, 0.5, 0.1936], ["S", "4e", 0.1846, 0.6846, 0.4734]], "relaxed_in": "r²SCAN", "starting_structure": "a calculated one from the Materials Cloud three-dimensional crystals database, as copied in the data set Massive Atomic Diversity"}, "values": {"has_imaginary_modes": false, "highest_frequency_cm-1": 471, "optical_frequencies_at_gamma_cm-1": [79, 91, 91, 91, 98, 98, 117, 149, 149, 176, 176, 177, 210, 210, 218, 236, 247, 446, 449, 465, 465], "highest_longitudinal_frequency_at_gamma_cm-1": 471, "frequencies_at_zone_boundary_cm-1": {"M": [45, 45, 69, 69, 89, 89, 93, 93, 139, 139, 151, 151, 173, 173, 196, 196, 216, 216, 241, 241, 448, 448, 467, 467], "Z": [54, 54, 70, 70, 107, 107, 115, 126, 147, 147, 151, 157, 170, 170, 174, 210, 210, 211, 236, 240, 456, 462, 464, 464], "X": [58, 58, 72, 72, 88, 88, 105, 105, 109, 109, 152, 152, 165, 165, 195, 195, 221, 221, 245, 245, 447, 447, 468, 468], "R": [66, 66, 74, 74, 117, 117, 127, 127, 133, 133, 153, 153, 162, 162, 194, 194, 210, 210, 239, 239, 458, 458, 464, 464], "A": [71, 71, 78, 78, 107, 107, 129, 129, 133, 133, 152, 152, 164, 164, 198, 198, 210, 210, 237, 237, 458, 458, 464, 464]}, "dispersion_cm-1": {"(ζ, 0, 0)": {"ζ = 0": [0, 0, 0, 79, 91, 91, 93, 98, 117, 119, 149, 165, 176, 177, 185, 210, 218, 224, 236, 247, 446, 449, 465, 471], "ζ = 1/8*": [16, 22, 28, 78, 90, 92, 93, 98, 117, 118, 149, 164, 174, 175, 186, 208, 219, 224, 237, 247, 446, 449, 465, 471], "ζ = 1/4*": [31, 43, 54, 75, 87, 92, 95, 100, 114, 117, 150, 163, 169, 170, 189, 203, 220, 222, 240, 247, 446, 449, 466, 470], "ζ = 3/8*": [46, 59, 67, 74, 84, 91, 99, 103, 110, 115, 150, 158, 165, 166, 192, 199, 221, 221, 243, 246, 447, 448, 467, 469], "ζ = 1/2": [58, 58, 72, 72, 88, 88, 105, 105, 109, 109, 152, 152, 165, 165, 195, 195, 221, 221, 245, 245, 447, 447, 468, 468]}, "(ζ, ζ, 0)": {"ζ = 0": [0, 0, 0, 79, 91, 91, 93, 98, 117, 119, 149, 165, 176, 177, 185, 210, 218, 224, 236, 247, 446, 449, 465, 471], "ζ = 1/8*": [12, 23, 49, 77, 87, 91, 95, 96, 115, 120, 149, 166, 173, 180, 181, 207, 220, 222, 238, 247, 446, 449, 466, 470], "ζ = 1/4*": [25, 43, 70, 75, 88, 93, 94, 102, 108, 124, 149, 163, 172, 174, 187, 201, 217, 220, 241, 246, 447, 448, 466, 469], "ζ = 3/8*": [38, 53, 61, 71, 91, 92, 94, 98, 126, 134, 150, 155, 172, 173, 193, 197, 216, 218, 241, 243, 447, 448, 467, 468], "ζ = 1/2": [45, 45, 69, 69, 89, 89, 93, 93, 139, 139, 151, 151, 173, 173, 196, 196, 216, 216, 241, 241, 448, 448, 467, 467]}, "(0, 0, ζ)": {"ζ = 0": [0, 0, 0, 79, 91, 91, 91, 98, 98, 149, 149, 160, 176, 176, 177, 210, 210, 218, 236, 260, 449, 454, 465, 465], "ζ = 1/8*": [27, 27, 49, 86, 89, 89, 95, 95, 100, 148, 148, 160, 176, 176, 176, 211, 211, 216, 236, 258, 451, 455, 465, 465], "ζ = 1/4*": [49, 49, 77, 77, 92, 97, 97, 100, 118, 147, 147, 160, 174, 175, 175, 211, 211, 213, 236, 252, 454, 458, 465, 465], "ζ = 3/8*": [57, 57, 68, 68, 103, 103, 111, 119, 138, 147, 147, 160, 172, 172, 173, 210, 210, 212, 235, 245, 456, 461, 464, 464], "ζ = 1/2": [54, 54, 70, 70, 107, 107, 115, 126, 147, 147, 151, 157, 170, 170, 174, 210, 210, 211, 236, 240, 456, 462, 464, 464]}}, "density_of_states": {"bin_width_cm-1": 25, "percent_of_modes": [0, 2, 11, 10, 13, 8, 13, 7, 10, 8, 0, 0, 0, 0, 0, 0, 0, 2, 15]}, "mean_frequency_cm-1": 196, "mean_frequency_by_element_cm-1": {"Sr": 95, "S": 230}, "debye_temperature_of_the_mean_frequency_K": 377, "widest_gap_cm-1": 186, "branch_groups": [{"branches": 18, "range_cm-1": [0, 224], "kinetic_energy_percent": {"S": 67, "Sr": 33}}, {"branches": 2, "range_cm-1": [235, 260], "kinetic_energy_percent": {"S": 99}}, {"branches": 4, "range_cm-1": [446, 471], "kinetic_energy_percent": {"S": 100}}], "zero_point_energy_meV_per_atom": 36.5, "vibrational_free_energy_meV_per_atom": {"50 K": 36, "100 K": 32, "200 K": 13, "298 K": -15, "600 K": -146, "1000 K": -377}, "vibrational_entropy_J_per_K_mol_atoms": {"50 K": 3.7, "100 K": 11.4, "200 K": 23.8, "298 K": 32.5, "600 K": 49.0, "1000 K": 61.5}, "isochoric_heat_capacity_J_per_K_mol_atoms": {"50 K": 7.3, "100 K": 14.8, "200 K": 20.6, "298 K": 22.7, "600 K": 24.3, "1000 K": 24.7}, "isochoric_specific_heat_at_298_K_J_per_g_K": 0.493, "mean_on_site_force_constant_N_per_m": {"Sr": 53, "S": 133}, "rms_displacement_along_one_axis_at_298_K_Å": {"Sr": 0.121, "S": 0.11}, "rms_displacement_along_one_axis_at_0_K_Å": {"Sr": 0.049, "S": 0.056}, "rms_displacement_by_axis_at_298_K_Å": {"Sr": {"c": 0.102, "perpendicular to c": 0.13}, "S": {"c": 0.117, "perpendicular to c": 0.106}}}, "ground_state": {"method": "r²SCAN", "program": "dft", "energy_above_hull_meV_per_atom": 40, "magnetic_order": "none"}, "notes_on_the_results": {"notes": ["The zone's boundary is listed only where a wave doubles the cell. The softest mode there has 87% of its kinetic energy on Sr and 13% on S, and moves the atoms mostly perpendicular to c. Sr moves furthest.", "The remaining notes are on the crystal's structure and ground state.", "Another structure of this formula, one from the Materials Project in space group Aea2, lies 7 meV per atom below the crystal."]}, "run_times": {"this_property": ["r²SCAN single point, 9 runs (8 atoms, 128 k-points): 8 to 24 s each on 4 vCPUs (AMD EPYC), summing to 2.4 min.", "r²SCAN single point, 38 runs: from 8 s (16 atoms, 64 k-points) to 35 s (32 atoms, 32 k-points) on 16 vCPUs, summing to 10 min.", "r²SCAN DFPT permittivity and Born charges with their ground state (8 atoms, 80 k-points, further k-points of its own for the field's response): 26 s on 4 vCPUs (AMD EPYC).", "phonopy, phonon spectrum and thermal properties from given force constants (8 atoms): 2 s on 4 vCPUs (Intel Xeon).", "phonopy, phonon density of states from given force constants (8 atoms): 1 s on 4 vCPUs (Intel Xeon).", "phonopy, phonon dispersion from given force constants (8 atoms): 2 s on 4 vCPUs (Intel Xeon).", "Together these used 2.9 vCPU-hours."]}}